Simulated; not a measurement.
{"series": "Core levels of the products of the adsorption of EtCOOH on H-ended (100) faces", "what_changes": "the semiconductor", "about": "These values are gathered from the members' own records, and the series may have further members that aren't given here. A pair of members is compared in the methods that have both. The methods disagree on it if two put it in opposite orders, each by more than any stated margin, and it's otherwise too close to tell if one is within that margin. Signs are counted likewise. A percentage is null where the mean size is within the margin. Agreement between methods doesn't show that they're right.", "quantities": [{"quantity": "O 1s binding energy from the clean face's vacuum level, in eV", "methods_and_checks": ["Plane-wave PAW DFT in VASP 6.6.1, as the difference of total energies with and without a core hole, corrected on a surface for the hole's periodic images. Each functional takes the same structure, which r²SCAN+rVV10 in our DFT code relaxed, mostly from a learned potential's proposal. Each element's binding energies are tied to one measured line, so the functionals' agreement on their size shows little, and it's their changes between members that test them. The runs have a frozen core, and on our test molecules r²SCAN's 2p shifts of Al, Si, P and S were on average 6 to 7% larger than all-electron PySCF's, by up to 0.6 eV, and some metals' were off by as large a share or more. A small shift whose initial- and final-state parts nearly cancel can be off by a larger one. A member with unlike atoms of an element gives the sort that its note names. Unless the quantity names an element, that atom can be of another element from one member to the next, as the one that binds comes first. Outside metals each face has its own zero, its vacuum level, so a change of binding energy between faces includes that of their potentials, and spectra wouldn't show it as it stands. Members can differ in their site and coverage, and their own records have the known errors."], "members": [{"member": "Si(100)-(2×1), with one H on each dimer atom", "note": "1s of O in C3H6O2, bonded to C, and to Si of the surface", "r²SCAN": 536.37, "HSE06": 536.3, "PBEsol": 536.43}, {"member": "Si₀.₅Ge₀.₅(100)-(2×1), with one H on each dimer atom", "note": "1s of O in C3H7O2, bonded to C, and to Si of the surface", "r²SCAN": 536.41, "HSE06": 536.35, "PBEsol": 536.45}], "agreement": {"margin": 0.1, "all methods": {"on_each_member's_sign": {"agree": 2, "disagree": 0}, "on_each_pair's_order": {"agree": 0, "disagree": 0, "too_close_to_tell": 1}}, "HSE06 against r²SCAN": {"on_each_member's_sign": {"agree": 2, "disagree": 0}, "on_each_pair's_order": {"agree": 0, "disagree": 0, "too_close_to_tell": 1}, "mean_difference": -0.065, "mean_absolute_difference_as_percent_of_the_mean_size": 0.0, "mean_absolute_difference_in_changes_between_members_as_percent_of_their_mean_size": null}, "PBEsol against r²SCAN": {"on_each_member's_sign": {"agree": 2, "disagree": 0}, "on_each_pair's_order": {"agree": 0, "disagree": 0, "too_close_to_tell": 1}, "mean_difference": 0.05, "mean_absolute_difference_as_percent_of_the_mean_size": 0.0, "mean_absolute_difference_in_changes_between_members_as_percent_of_their_mean_size": null}}}, {"quantity": "shift from free EtCOOH's O bonded to C, in eV", "methods_and_checks": ["Plane-wave PAW DFT in VASP 6.6.1, as the difference of total energies with and without a core hole, corrected on a surface for the hole's periodic images. Each functional takes the same structure, which r²SCAN+rVV10 in our DFT code relaxed, mostly from a learned potential's proposal. Each element's binding energies are tied to one measured line, so the functionals' agreement on their size shows little, and it's their changes between members that test them. The runs have a frozen core, and on our test molecules r²SCAN's 2p shifts of Al, Si, P and S were on average 6 to 7% larger than all-electron PySCF's, by up to 0.6 eV, and some metals' were off by as large a share or more. A small shift whose initial- and final-state parts nearly cancel can be off by a larger one. A member with unlike atoms of an element gives the sort that its note names. Unless the quantity names an element, that atom can be of another element from one member to the next, as the one that binds comes first. Outside metals each face has its own zero, its vacuum level, so a change of binding energy between faces includes that of their potentials, and spectra wouldn't show it as it stands. Members can differ in their site and coverage, and their own records have the known errors."], "members": [{"member": "Si(100)-(2×1), with one H on each dimer atom", "note": "1s of O in C3H6O2, bonded to C, and to Si of the surface; counted from free EtCOOH's O bonded to C", "HSE06": -1.76}, {"member": "Si₀.₅Ge₀.₅(100)-(2×1), with one H on each dimer atom", "note": "1s of O in C3H7O2, bonded to C, and to Si of the surface; counted from free EtCOOH's O bonded to C", "HSE06": -1.71, "PBEsol": -1.68}]}, {"quantity": "C 1s binding energy from the clean face's vacuum level, in eV", "methods_and_checks": ["Plane-wave PAW DFT in VASP 6.6.1, as the difference of total energies with and without a core hole, corrected on a surface for the hole's periodic images. Each functional takes the same structure, which r²SCAN+rVV10 in our DFT code relaxed, mostly from a learned potential's proposal. Each element's binding energies are tied to one measured line, so the functionals' agreement on their size shows little, and it's their changes between members that test them. The runs have a frozen core, and on our test molecules r²SCAN's 2p shifts of Al, Si, P and S were on average 6 to 7% larger than all-electron PySCF's, by up to 0.6 eV, and some metals' were off by as large a share or more. A small shift whose initial- and final-state parts nearly cancel can be off by a larger one. A member with unlike atoms of an element gives the sort that its note names. Unless the quantity names an element, that atom can be of another element from one member to the next, as the one that binds comes first. Outside metals each face has its own zero, its vacuum level, so a change of binding energy between faces includes that of their potentials, and spectra wouldn't show it as it stands. Members can differ in their site and coverage, and their own records have the known errors."], "members": [{"member": "Si(100)-(2×1), with one H on each dimer atom", "note": "1s of C in C3H6O2, bonded to 2 O and C, and to Si of the surface", "r²SCAN": 291.83, "HSE06": 291.92, "PBEsol": 291.86}, {"member": "Si₀.₅Ge₀.₅(100)-(2×1), with one H on each dimer atom", "note": "1s of C in C3H7O2, bonded to H, 2 O and C", "r²SCAN": 292.43, "HSE06": 292.5, "PBEsol": 292.35}], "agreement": {"margin": 0.1, "all methods": {"on_each_member's_sign": {"agree": 2, "disagree": 0}, "on_each_pair's_order": {"agree": 1, "disagree": 0}}, "HSE06 against r²SCAN": {"on_each_member's_sign": {"agree": 2, "disagree": 0}, "on_each_pair's_order": {"agree": 1, "disagree": 0}, "mean_difference": 0.08, "mean_absolute_difference_as_percent_of_the_mean_size": 0.0, "mean_absolute_difference_in_changes_between_members_as_percent_of_their_mean_size": 3.3}, "PBEsol against r²SCAN": {"on_each_member's_sign": {"agree": 2, "disagree": 0}, "on_each_pair's_order": {"agree": 1, "disagree": 0}, "mean_difference": -0.025, "mean_absolute_difference_as_percent_of_the_mean_size": 0.0, "mean_absolute_difference_in_changes_between_members_as_percent_of_their_mean_size": 18.3}}}, {"quantity": "shift from free EtCOOH's C bonded to 2 O and C, in eV", "methods_and_checks": ["Plane-wave PAW DFT in VASP 6.6.1, as the difference of total energies with and without a core hole, corrected on a surface for the hole's periodic images. Each functional takes the same structure, which r²SCAN+rVV10 in our DFT code relaxed, mostly from a learned potential's proposal. Each element's binding energies are tied to one measured line, so the functionals' agreement on their size shows little, and it's their changes between members that test them. The runs have a frozen core, and on our test molecules r²SCAN's 2p shifts of Al, Si, P and S were on average 6 to 7% larger than all-electron PySCF's, by up to 0.6 eV, and some metals' were off by as large a share or more. A small shift whose initial- and final-state parts nearly cancel can be off by a larger one. A member with unlike atoms of an element gives the sort that its note names. Unless the quantity names an element, that atom can be of another element from one member to the next, as the one that binds comes first. Outside metals each face has its own zero, its vacuum level, so a change of binding energy between faces includes that of their potentials, and spectra wouldn't show it as it stands. Members can differ in their site and coverage, and their own records have the known errors."], "members": [{"member": "Si(100)-(2×1), with one H on each dimer atom", "note": "1s of C in C3H6O2, bonded to 2 O and C, and to Si of the surface; counted from free EtCOOH's C bonded to 2 O and C", "r²SCAN": -3.14, "HSE06": -3.28, "PBEsol": -3.02}, {"member": "Si₀.₅Ge₀.₅(100)-(2×1), with one H on each dimer atom", "note": "1s of C in C3H7O2, bonded to H, 2 O and C; counted from free EtCOOH's C bonded to 2 O and C", "r²SCAN": -2.53, "HSE06": -2.69, "PBEsol": -2.52}], "agreement": {"margin": 0.1, "all methods": {"on_each_member's_sign": {"agree": 2, "disagree": 0}, "on_each_pair's_order": {"agree": 1, "disagree": 0}}, "HSE06 against r²SCAN": {"on_each_member's_sign": {"agree": 2, "disagree": 0}, "on_each_pair's_order": {"agree": 1, "disagree": 0}, "mean_difference": -0.15, "mean_absolute_difference_as_percent_of_the_mean_size": 5.3, "mean_absolute_difference_in_changes_between_members_as_percent_of_their_mean_size": 3.3}, "PBEsol against r²SCAN": {"on_each_member's_sign": {"agree": 2, "disagree": 0}, "on_each_pair's_order": {"agree": 1, "disagree": 0}, "mean_difference": 0.065, "mean_absolute_difference_as_percent_of_the_mean_size": 2.3, "mean_absolute_difference_in_changes_between_members_as_percent_of_their_mean_size": 18.0}}}, {"quantity": "shift from free EtCOOH's O bonded to H and C, in eV", "methods_and_checks": ["Plane-wave PAW DFT in VASP 6.6.1, as the difference of total energies with and without a core hole, corrected on a surface for the hole's periodic images. Each functional takes the same structure, which r²SCAN+rVV10 in our DFT code relaxed, mostly from a learned potential's proposal. Each element's binding energies are tied to one measured line, so the functionals' agreement on their size shows little, and it's their changes between members that test them. The runs have a frozen core, and on our test molecules r²SCAN's 2p shifts of Al, Si, P and S were on average 6 to 7% larger than all-electron PySCF's, by up to 0.6 eV, and some metals' were off by as large a share or more. A small shift whose initial- and final-state parts nearly cancel can be off by a larger one. A member with unlike atoms of an element gives the sort that its note names. Unless the quantity names an element, that atom can be of another element from one member to the next, as the one that binds comes first. Outside metals each face has its own zero, its vacuum level, so a change of binding energy between faces includes that of their potentials, and spectra wouldn't show it as it stands. Members can differ in their site and coverage, and their own records have the known errors."], "members": [{"member": "Si(100)-(2×1), with one H on each dimer atom", "note": "1s of O in C3H6O2, bonded to H and C; counted from free EtCOOH's O bonded to H and C", "r²SCAN": -2.47, "HSE06": -2.52, "PBEsol": -2.47}, {"member": "Si₀.₅Ge₀.₅(100)-(2×1), with one H on each dimer atom", "note": "1s of O in C3H7O2, bonded to H and C; counted from free EtCOOH's O bonded to H and C", "r²SCAN": -2.4, "HSE06": -2.45, "PBEsol": -2.43}], "agreement": {"margin": 0.1, "all methods": {"on_each_member's_sign": {"agree": 2, "disagree": 0}, "on_each_pair's_order": {"agree": 0, "disagree": 0, "too_close_to_tell": 1}}, "HSE06 against r²SCAN": {"on_each_member's_sign": {"agree": 2, "disagree": 0}, "on_each_pair's_order": {"agree": 0, "disagree": 0, "too_close_to_tell": 1}, "mean_difference": -0.05, "mean_absolute_difference_as_percent_of_the_mean_size": 2.1, "mean_absolute_difference_in_changes_between_members_as_percent_of_their_mean_size": null}, "PBEsol against r²SCAN": {"on_each_member's_sign": {"agree": 2, "disagree": 0}, "on_each_pair's_order": {"agree": 0, "disagree": 0, "too_close_to_tell": 1}, "mean_difference": -0.015, "mean_absolute_difference_as_percent_of_the_mean_size": 0.6, "mean_absolute_difference_in_changes_between_members_as_percent_of_their_mean_size": null}}}, {"quantity": "shift from free EtCOOH's C bonded to 2 H and 2 C, in eV", "methods_and_checks": ["Plane-wave PAW DFT in VASP 6.6.1, as the difference of total energies with and without a core hole, corrected on a surface for the hole's periodic images. Each functional takes the same structure, which r²SCAN+rVV10 in our DFT code relaxed, mostly from a learned potential's proposal. Each element's binding energies are tied to one measured line, so the functionals' agreement on their size shows little, and it's their changes between members that test them. The runs have a frozen core, and on our test molecules r²SCAN's 2p shifts of Al, Si, P and S were on average 6 to 7% larger than all-electron PySCF's, by up to 0.6 eV, and some metals' were off by as large a share or more. A small shift whose initial- and final-state parts nearly cancel can be off by a larger one. A member with unlike atoms of an element gives the sort that its note names. Unless the quantity names an element, that atom can be of another element from one member to the next, as the one that binds comes first. Outside metals each face has its own zero, its vacuum level, so a change of binding energy between faces includes that of their potentials, and spectra wouldn't show it as it stands. Members can differ in their site and coverage, and their own records have the known errors."], "members": [{"member": "Si(100)-(2×1), with one H on each dimer atom", "note": "1s of C in C3H6O2, bonded to 2 H and 2 C; counted from free EtCOOH's C bonded to 2 H and 2 C", "r²SCAN": -1.72, "HSE06": -1.76, "PBEsol": -1.72}, {"member": "Si₀.₅Ge₀.₅(100)-(2×1), with one H on each dimer atom", "note": "1s of C in C3H7O2, bonded to 2 H and 2 C; counted from free EtCOOH's C bonded to 2 H and 2 C", "r²SCAN": -1.55, "HSE06": -1.58, "PBEsol": -1.56}], "agreement": {"margin": 0.1, "all methods": {"on_each_member's_sign": {"agree": 2, "disagree": 0}, "on_each_pair's_order": {"agree": 1, "disagree": 0}}, "HSE06 against r²SCAN": {"on_each_member's_sign": {"agree": 2, "disagree": 0}, "on_each_pair's_order": {"agree": 1, "disagree": 0}, "mean_difference": -0.035, "mean_absolute_difference_as_percent_of_the_mean_size": 2.1, "mean_absolute_difference_in_changes_between_members_as_percent_of_their_mean_size": 5.9}, "PBEsol against r²SCAN": {"on_each_member's_sign": {"agree": 2, "disagree": 0}, "on_each_pair's_order": {"agree": 1, "disagree": 0}, "mean_difference": -0.005, "mean_absolute_difference_as_percent_of_the_mean_size": 0.3, "mean_absolute_difference_in_changes_between_members_as_percent_of_their_mean_size": 5.9}}}, {"quantity": "shift from free EtCOOH's C bonded to 3 H and C, in eV", "methods_and_checks": ["Plane-wave PAW DFT in VASP 6.6.1, as the difference of total energies with and without a core hole, corrected on a surface for the hole's periodic images. Each functional takes the same structure, which r²SCAN+rVV10 in our DFT code relaxed, mostly from a learned potential's proposal. Each element's binding energies are tied to one measured line, so the functionals' agreement on their size shows little, and it's their changes between members that test them. The runs have a frozen core, and on our test molecules r²SCAN's 2p shifts of Al, Si, P and S were on average 6 to 7% larger than all-electron PySCF's, by up to 0.6 eV, and some metals' were off by as large a share or more. A small shift whose initial- and final-state parts nearly cancel can be off by a larger one. A member with unlike atoms of an element gives the sort that its note names. Unless the quantity names an element, that atom can be of another element from one member to the next, as the one that binds comes first. Outside metals each face has its own zero, its vacuum level, so a change of binding energy between faces includes that of their potentials, and spectra wouldn't show it as it stands. Members can differ in their site and coverage, and their own records have the known errors."], "members": [{"member": "Si(100)-(2×1), with one H on each dimer atom", "note": "1s of C in C3H6O2, bonded to 3 H and C; counted from free EtCOOH's C bonded to 3 H and C", "r²SCAN": -0.96, "HSE06": -0.99, "PBEsol": -0.98}, {"member": "Si₀.₅Ge₀.₅(100)-(2×1), with one H on each dimer atom", "note": "1s of C in C3H7O2, bonded to 3 H and C; counted from free EtCOOH's C bonded to 3 H and C", "r²SCAN": -1.14, "HSE06": -1.17, "PBEsol": -1.17}], "agreement": {"margin": 0.1, "all methods": {"on_each_member's_sign": {"agree": 2, "disagree": 0}, "on_each_pair's_order": {"agree": 1, "disagree": 0}}, "HSE06 against r²SCAN": {"on_each_member's_sign": {"agree": 2, "disagree": 0}, "on_each_pair's_order": {"agree": 1, "disagree": 0}, "mean_difference": -0.03, "mean_absolute_difference_as_percent_of_the_mean_size": 2.9, "mean_absolute_difference_in_changes_between_members_as_percent_of_their_mean_size": 0.0}, "PBEsol against r²SCAN": {"on_each_member's_sign": {"agree": 2, "disagree": 0}, "on_each_pair's_order": {"agree": 1, "disagree": 0}, "mean_difference": -0.025, "mean_absolute_difference_as_percent_of_the_mean_size": 2.4, "mean_absolute_difference_in_changes_between_members_as_percent_of_their_mean_size": 5.6}}}, {"quantity": "shift from the substrate's own line, of a surface atom that the species has changed, in eV", "methods_and_checks": ["Plane-wave PAW DFT in VASP 6.6.1, as the difference of total energies with and without a core hole, corrected on a surface for the hole's periodic images. Each functional takes the same structure, which r²SCAN+rVV10 in our DFT code relaxed, mostly from a learned potential's proposal. Each element's binding energies are tied to one measured line, so the functionals' agreement on their size shows little, and it's their changes between members that test them. The runs have a frozen core, and on our test molecules r²SCAN's 2p shifts of Al, Si, P and S were on average 6 to 7% larger than all-electron PySCF's, by up to 0.6 eV, and some metals' were off by as large a share or more. A small shift whose initial- and final-state parts nearly cancel can be off by a larger one. A member with unlike atoms of an element gives the sort that its note names. Unless the quantity names an element, that atom can be of another element from one member to the next, as the one that binds comes first. Outside metals each face has its own zero, its vacuum level, so a change of binding energy between faces includes that of their potentials, and spectra wouldn't show it as it stands. Members can differ in their site and coverage, and their own records have the known errors."], "members": [{"member": "Si(100)-(2×1), with one H on each dimer atom", "note": "2p3/2 of surface Si bonded to H and 2 Si, and to O of the species", "r²SCAN": 1.15, "HSE06": 1.13, "PBEsol": 1.0}, {"member": "Si₀.₅Ge₀.₅(100)-(2×1), with one H on each dimer atom", "note": "2p3/2 of surface Si bonded to Si and 2 Ge, and to O of the species", "r²SCAN": 0.82, "HSE06": 0.83, "PBEsol": 0.73}], "agreement": {"margin": 0.1, "all methods": {"on_each_member's_sign": {"agree": 2, "disagree": 0}, "on_each_pair's_order": {"agree": 1, "disagree": 0}}, "HSE06 against r²SCAN": {"on_each_member's_sign": {"agree": 2, "disagree": 0}, "on_each_pair's_order": {"agree": 1, "disagree": 0}, "mean_difference": -0.005, "mean_absolute_difference_as_percent_of_the_mean_size": 1.5, "mean_absolute_difference_in_changes_between_members_as_percent_of_their_mean_size": 9.1}, "PBEsol against r²SCAN": {"on_each_member's_sign": {"agree": 2, "disagree": 0}, "on_each_pair's_order": {"agree": 1, "disagree": 0}, "mean_difference": -0.12, "mean_absolute_difference_as_percent_of_the_mean_size": 12.2, "mean_absolute_difference_in_changes_between_members_as_percent_of_their_mean_size": 18.2}}}]}